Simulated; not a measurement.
{"formula": "Sc2Cu6Zn", "space_group": "P-3m1", "property": "plasma frequency and Fermi velocity", "method": {"name": "r²SCAN", "program": "The DFT code and BoltzTraP2 26.3.1", "known_error": "In our tests on 28 metals, its plasma frequencies missed the measured ones by 13% in the median and were mostly too high, most of all in the magnets Fe and FeSn, at 1.7 and 2.6 times the measured."}, "notes": ["BoltzTraP2 interpolated the bands from 1238 irreducible k-points. The sums over the Fermi surface are at 300 K, without spin–orbit coupling. The plasma frequency is Drude's, unscreened. All electrons are taken to have one mean free path λ, which isn't calculated. Correlations that make electrons heavier are left out."], "values": {"plasma_frequency_eV": 4.71, "rms_fermi_velocity_1e5_m_per_s": 5.03, "resistivity_times_mean_free_path_1e-16_ohm_m2": 12.2, "lowest_plasma_frequency_eV": 4.61, "highest_plasma_frequency_eV": 4.75, "resistivity_times_mean_free_path_along_best_axis_1e-16_ohm_m2": 11.9, "resistivity_times_mean_free_path_along_worst_axis_1e-16_ohm_m2": 13.0}, "structure": {"cell": {"a": 5.168, "c": 5.568}, "sites": [["Sc", "2d", "1/3", "2/3", 0.1458], ["Cu", "6i", 0.1766, 0.8234, 0.6651], ["Zn", "1a", 0, 0, 0]], "relaxed_in": "r²SCAN", "starting_structure": "a calculated one from the Alexandria database"}, "ground_state": {"method": "r²SCAN", "program": "dft", "energy_above_hull_meV_per_atom": 69, "magnetic_order": "none"}, "notes_on_the_results": {"notes": ["The plasma frequency is 4.75 eV in the ab plane and 4.61 along c, with a root mean square of 4.71. On their own k-mesh, these sums have 0.48 states per eV and atom at the Fermi level.", "The resistivity times λ is 11.9 × 10⁻¹⁶ Ω m² in the ab plane and 13.0 along c, with a harmonic mean of 12.2."]}, "run_times": {"this_property": ["r²SCAN single point with band energies (9 atoms, 448 k-points, bands at 88 k-points): 39 s on 4 vCPUs (Intel Xeon).", "r²SCAN single point with band energies, 7 runs (9 atoms, 448 k-points): from 8 s (bands at 181 k-points) to 27 s (bands at 619 k-points) on 16 vCPUs, summing to 2.0 min.", "BoltzTraP2, band interpolation and Boltzmann transport, 4 runs (9 atoms, 6 bands): from 6 s (88 irreducible k-points) to 13 s (1,238 irreducible k-points) on 4 vCPUs (Intel Xeon), summing to 34 s.", "Together these used 37 vCPU-minutes."]}}